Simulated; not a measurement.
{"formula": "TlV2Cl6", "space_group": "C2/m", "property": "Bader charges", "method": {"name": "r²SCAN+U+rVV10 (U = 1 eV on V), with Bader's analysis of the density", "program": "our DFT code", "known_error": "In our tests on over 100 crystals, our DFT code's and VASP's mean charges of an element differed by 0.01 e in the median, and by about 0.3 e at most, in perchlorates, where our DFT code's match a calculation with all the electrons."}, "notes": ["A Bader charge is not an oxidation state: in a salt it's usually smaller, and in an alloy it also counts how the atoms share the space.", "Our own script averages the atoms' charges, and gives any maximum of the density on a bond between two like atoms of a non-metal or metalloid to those atoms.", "Electrons between the atoms, as in an electride, count as an atom's unless the density has a maximum there.", "The values leave out spin–orbit coupling.", "The remaining notes are on the crystal's structure and ground state.", "r²SCAN+U+rVV10 can choose the wrong magnetic order, or give one to a crystal that really has none.", "With a U, an order of the d orbitals can distort a crystal far more than it really does."], "caution": "The crystal's structure or ground state is in some doubt; see the notes after the results.", "structure": {"cell": {"a": 6.335, "b": 10.958, "c": 6.906, "beta": 90.67}, "sites": [["Tl", "2a", 0, 0, 0], ["V", "4h", 0, 0.3329, 0.5], ["Cl", "4i", 0.3771, 0, 0.2961], ["Cl", "8j", 0.1862, 0.1847, 0.6997]], "relaxed_in": "r²SCAN+U+rVV10 (U = 1 eV on V)", "starting_structure": "a calculated one from the Alexandria database"}, "values": {"mean_charges_e": {"Tl": 0.8, "V": 1.63, "Cl": -0.68}, "mean_basin_volumes_Å3": {"Tl": 32.5, "V": 10.2, "Cl": 29.9}}, "ground_state": {"method": "r²SCAN+U+rVV10", "program": "our DFT code", "energy_above_hull_meV_per_atom": 28, "magnetic_order": "ferromagnetic", "kind_of_order_is_decided_in_this_method": false}, "notes_on_the_results": {"notes": ["The basins leave out 3% of the cell, where the density is under 0.001 electrons per bohr³.", "The remaining notes are on the crystal's structure and ground state.", "The crystal's relaxation began in space group P-31m with 9 atoms in the primitive cell, and didn't keep that symmetry.", "The magnetic order is undecided, since the lowest states are too close to rank with confidence.", "The crystal comes out as a metal with its U, which suits insulators: a U favours moments, and an order of charges or orbitals that would open a gap can be missed."]}, "run_times": {"this_property": ["Our DFT code, r²SCAN+U+rVV10 single point with Bader charges (9 atoms, 384 k-points, spin-polarised): 40 s on 16 vCPUs (AMD EPYC)."]}}